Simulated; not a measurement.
{"material": "amorphous Ba₀.₈Ga₀.₂O₀.₈N₀.₂ on 3C-SiC", "family": "amorphous insulators on silicon, germanium and other cubic channels", "design": {"channel": "3C-SiC", "host": "Ba", "guest": "Ga", "share": 0.2, "nitrogen": 0.2}, "what": "one periodic stack of amorphous Ba₀.₈Ga₀.₂O₀.₈N₀.₂ and 3C-SiC(001), with two interfaces", "formula": "Ba32Ga8C60N12O46Si70", "method": "A stack is periodic, with two abrupt interfaces on 3C-SiC(001), and has no native oxide, interlayer, hydrogen or fixed charge. Both of the channel's faces end in Si. The insulator has just enough extra anions to take the electrons of the faces' cut bonds. The insulator was melted and quenched between the faces by the learned potential PET-MAD, with every mass set to 25 u, under restraints that keep the channel whole, its back bonds free of anions, the anions apart and the film unpolarised. Then r²SCAN relaxed it for up to about eight steps at one k-point, with the channel's inner planes held, and lined up the two sides by the potentials at their atoms. The insulator's edges are medians over 5 cells of the glass alone, which PET-MAD quenched and r²SCAN relaxed. They are from PBE0 with 1/ε∞ of exact exchange, in one snapshot of PET-MAD's zero-point and 300 K vibrations. The channel's edges are HSE06's at r²SCAN's lattice, with the valence edge raised as spin–orbit coupling raises r²SCAN's. The code is our DFT code, but for the channel's lattice and spin–orbit shift and the glass's ε∞, which are VASP's.", "check_against_measurements": {"summary": "This method failed its check, against internal photoemission from one group on 12 channels and photoemission from seven groups on silicon. Between channels, a change in the insulator's conduction edge over the channel's valence edge was 0.68 eV off (root mean square), where 0.5 was allowed and predicting no change gives 0.70. A change of insulator was 0.69 eV off for electrons, against 0.64, and 0.87 for holes, against 0.92. Without silica, both were about twice as far off as predicting no change. Against internal photoemission, the conduction edges of insulators other than silica lay 0.5 eV too low on silicon, on average, and 0.5 eV too high on germanium. Barriers for holes were 0.7 eV too high on average, and Al₂O₃'s and HfO₂'s on silicon 0.9 to 2.3 eV too high. Nine of the alloy channels weren't compared, SiGe among them. The channel's gap, which the barrier for electrons subtracts, is unchecked, as are the density, the permittivity and the bonds.", "properties": {}}, "caveats": ["The potential feels no long-range field, and it sets where the ions near the interface end up, and so the interface's dipole. Melting eight pairs again in r²SCAN moved their mean barriers by up to 0.7 eV, and the standard errors leave that out.", "A stack has a gap if r²SCAN gives it over 0.3 eV at its one k-point. The others are averaged in, and the mean is unsound if they are the majority.", "By our own rule, a cell is partly crystallised if its cations' strongest Bragg peak is over half a perfect crystal's. Glassy ones have 0.15 to 0.4 of it, and some lie between.", "The hybrid's gaps of these glasses can miss those of real films by about 2 eV either way. Silica's is 9.9 eV against a measured 8.9 (Afanas'ev and Stesmans, 2000)."], "this_stack": {"electron_barrier_ev": 1.039, "hole_barrier_ev": -0.735, "r2scan_gap_at_one_k_point_ev": 0.972}, "mean_of_all_stacks": {"electron_barrier_ev": 0.769, "hole_barrier_ev": -0.463, "percent_with_a_gap": 60.0}, "partly_crystallised": false, "strongest_bragg_peak_of_the_cations": 0.204, "mean_atom_of_the_channel_faces": {"bonds_to_insulator_anions": 2.0, "bonds_to_insulator_cations": 0.0, "bonds_along_the_face": 0.0, "share_with_under_four_bonds": 0.0}, "largest_force_left_ev_angstrom": 0.05, "quench_ps": 13.8, "structure_from_learned_potential": {"lattice_angstrom": [[8.708, 4.354, 0.0], [-4.354, 8.708, 0.0], [0.0, 0.0, 38.488]], "sites_fractional": [["Si", 0.9879, 0.0004, 0.3382], ["Si", 0.2792, 0.0951, 0.336], ["Si", 0.2199, 0.4088, 0.3364], ["Si", 0.5079, 0.5027, 0.338], ["Si", 0.3908, 0.7995, 0.3395], ["Si", 0.6962, 0.9013, 0.3396], ["Si", 0.5655, 0.1888, 0.3411], ["Si", 0.9378, 0.3045, 0.3444], ["Si", 0.8037, 0.6019, 0.3381], ["Si", 0.1068, 0.7033, 0.3397], ["C", 0.2486, 0.2519, 0.3094], ["C", 0.3442, 0.9478, 0.3104], ["C", 0.4521, 0.6516, 0.3113], ["C", 0.5504, 0.3465, 0.3122], ["C", 0.6414, 0.051, 0.3123], ["C", 0.7496, 0.7516, 0.3116], ["C", 0.8566, 0.4454, 0.3141], ["C", 0.9499, 0.1559, 0.3121], ["C", 0.0451, 0.8501, 0.3115], ["C", 0.1552, 0.5549, 0.3105], ["Si", 0.0978, 0.2013, 0.282], ["Si", 0.1958, 0.8982, 0.2824], ["Si", 0.3028, 0.6024, 0.2822], ["Si", 0.4009, 0.2997, 0.282], ["Si", 0.496, 0.9989, 0.2825], ["Si", 0.6004, 0.7009, 0.2826], ["Si", 0.7036, 0.396, 0.284], ["Si", 0.7965, 0.1035, 0.2839], ["Si", 0.899, 0.8002, 0.2826], ["Si", 0.0029, 0.5001, 0.2831], ["C", 0.15, 0.05, 0.2545], ["C", 0.45, 0.15, 0.2545], ["C", 0.35, 0.45, 0.2545], ["C", 0.65, 0.55, 0.2545], ["C", 0.55, 0.85, 0.2545], ["C", 0.85, 0.95, 0.2545], ["C", 0.75, 0.25, 0.2545], ["C", 0.05, 0.35, 0.2545], ["C", 0.95, 0.65, 0.2545], ["C", 0.25, 0.75, 0.2545], ["Si", 0.0, 0.0, 0.2263], ["Si", 0.3, 0.1, 0.2263], ["Si", 0.2, 0.4, 0.2263], ["Si", 0.5, 0.5, 0.2263], ["Si", 0.4, 0.8, 0.2263], ["Si", 0.7, 0.9, 0.2263], ["Si", 0.6, 0.2, 0.2263], ["Si", 0.9, 0.3, 0.2263], ["Si", 0.8, 0.6, 0.2263], ["Si", 0.1, 0.7, 0.2263], ["C", 0.25, 0.25, 0.198], ["C", 0.35, 0.95, 0.198], ["C", 0.45, 0.65, 0.198], ["C", 0.55, 0.35, 0.198], ["C", 0.65, 0.05, 0.198], ["C", 0.75, 0.75, 0.198], ["C", 0.85, 0.45, 0.198], ["C", 0.95, 0.15, 0.198], ["C", 0.05, 0.85, 0.198], ["C", 0.15, 0.55, 0.198], ["Si", 0.1, 0.2, 0.1697], ["Si", 0.2, 0.9, 0.1697], ["Si", 0.3, 0.6, 0.1697], ["Si", 0.4, 0.3, 0.1697], ["Si", 0.5, 1.0, 0.1697], ["Si", 0.6, 0.7, 0.1697], ["Si", 0.7, 0.4, 0.1697], ["Si", 0.8, 0.1, 0.1697], ["Si", 0.9, 0.8, 0.1697], ["Si", 1.0, 0.5, 0.1697], ["C", 0.15, 0.05, 0.1414], ["C", 0.45, 0.15, 0.1414], ["C", 0.35, 0.45, 0.1414], ["C", 0.65, 0.55, 0.1414], ["C", 0.55, 0.85, 0.1414], ["C", 0.85, 0.95, 0.1414], ["C", 0.75, 0.25, 0.1414], ["C", 0.05, 0.35, 0.1414], ["C", 0.95, 0.65, 0.1414], ["C", 0.25, 0.75, 0.1414], ["Si", 0.0, 0.0, 0.1131], ["Si", 0.3, 0.1, 0.1131], ["Si", 0.2, 0.4, 0.1131], ["Si", 0.5, 0.5, 0.1131], ["Si", 0.4, 0.8, 0.1131], ["Si", 0.7, 0.9, 0.1131], ["Si", 0.6, 0.2, 0.1131], ["Si", 0.9, 0.3, 0.1131], ["Si", 0.8, 0.6, 0.1131], ["Si", 0.1, 0.7, 0.1131], ["C", 0.25, 0.25, 0.0848], ["C", 0.35, 0.95, 0.0848], ["C", 0.45, 0.65, 0.0848], ["C", 0.55, 0.35, 0.0848], ["C", 0.65, 0.05, 0.0848], ["C", 0.75, 0.75, 0.0848], ["C", 0.85, 0.45, 0.0848], ["C", 0.95, 0.15, 0.0848], ["C", 0.05, 0.85, 0.0848], ["C", 0.15, 0.55, 0.0848], ["Si", 0.1015, 0.1995, 0.0561], ["Si", 0.2002, 0.9002, 0.0559], ["Si", 0.2993, 0.5996, 0.0563], ["Si", 0.3985, 0.2993, 0.056], ["Si", 0.4983, 0.0011, 0.0562], ["Si", 0.5992, 0.7011, 0.057], ["Si", 0.6997, 0.3998, 0.0573], ["Si", 0.7999, 0.0993, 0.0571], ["Si", 0.9011, 0.7991, 0.0567], ["Si", 0.0011, 0.4994, 0.0565], ["C", 0.1509, 0.0504, 0.0272], ["C", 0.448, 0.1495, 0.0272], ["C", 0.3483, 0.45, 0.028], ["C", 0.6508, 0.5504, 0.0286], ["C", 0.5486, 0.8491, 0.0279], ["C", 0.8501, 0.9499, 0.0281], ["C", 0.7484, 0.2492, 0.0285], ["C", 0.0509, 0.3508, 0.028], ["C", 0.951, 0.6497, 0.0276], ["C", 0.2489, 0.7484, 0.0275], ["Si", 0.0009, 0.0002, 0.0008], ["Si", 0.2979, 0.1023, 0.9958], ["Si", 0.1997, 0.3982, 0.9971], ["Si", 0.4999, 0.4999, 0.0023], ["Si", 0.3959, 0.8042, 0.9993], ["Si", 0.6994, 0.8996, 0.0016], ["Si", 0.5979, 0.2003, 0.0011], ["Si", 0.9003, 0.298, 0.0026], ["Si", 0.7997, 0.6007, 0.0014], ["Si", 0.1024, 0.6929, 0.9987], ["Ba", 0.7158, 0.6107, 0.8462], ["O", 0.9449, 0.1509, 0.9805], ["O", 0.9939, 0.8457, 0.6661], ["O", 0.4745, 0.294, 0.6701], ["Ba", 0.9282, 0.7949, 0.5026], ["O", 0.6557, 0.833, 0.8223], ["Ba", 0.3555, 0.489, 0.9202], ["O", 0.1733, 0.7906, 0.576], ["O", 0.8464, 0.4477, 0.9806], ["Ba", 0.0968, 0.2765, 0.749], ["N", 0.9616, 0.6007, 0.8755], ["Ga", 0.3159, 0.067, 0.4791], ["O", 0.9505, 0.6496, 0.3598], ["O", 0.2594, 0.2602, 0.4798], ["N", 0.3968, 0.0861, 0.8637], ["O", 0.6536, 0.4619, 0.7914], ["Ba", 0.1142, 0.8972, 0.4211], ["Ba", 0.2332, 0.8488, 0.6433], ["O", 0.3642, 0.4487, 0.359], ["Ba", 0.2484, 0.3495, 0.6328], ["O", 0.6769, 0.2805, 0.5648], ["O", 0.6942, 0.6557, 0.7094], ["O", 0.1765, 0.3279, 0.8764], ["O", 0.4122, 0.615, 0.5427], ["Ba", 0.3911, 0.8526, 0.8313], ["Ga", 0.6704, 0.0157, 0.4846], ["O", 0.8936, 0.4504, 0.4904], ["O", 0.4662, 0.5309, 0.4561], ["Ba", 0.5819, 0.825, 0.7481], ["Ba", 0.9242, 0.1006, 0.6703], ["Ba", 0.4422, 0.2791, 0.4273], ["N", 0.8399, 0.9625, 0.3633], ["O", 0.1366, 0.0517, 0.3583], ["O", 0.3463, 0.1508, 0.5931], ["N", 0.7754, 0.0652, 0.4434], ["O", 0.0877, 0.3688, 0.3601], ["Ba", 0.9811, 0.3995, 0.918], ["Ba", 0.3754, 0.1133, 0.7085], ["O", 0.4541, 0.6455, 0.9796], ["Ba", 0.8713, 0.8329, 0.603], ["O", 0.8022, 0.6762, 0.5536], ["Ba", 0.9661, 0.1923, 0.4792], ["Ba", 0.2368, 0.5336, 0.4896], ["O", 0.8505, 0.9634, 0.747], ["O", 0.3267, 0.6129, 0.6235], ["Ga", 0.2715, 0.6223, 0.5764], ["Ba", 0.5825, 0.1478, 0.622], ["O", 0.554, 0.3535, 0.9803], ["Ba", 0.9288, 0.7256, 0.7205], ["Ba", 0.1324, 0.5218, 0.8329], ["N", 0.2502, 0.2534, 0.9747], ["Ba", 0.9165, 0.5102, 0.4266], ["N", 0.1483, 0.5504, 0.9733], ["Ba", 0.4962, 0.2444, 0.8081], ["Ba", 0.1035, 0.8067, 0.907], ["Ba", 0.8706, 0.9774, 0.8244], ["Ga", 0.7584, 0.1252, 0.754], ["Ba", 0.6395, 0.5521, 0.5049], ["O", 0.424, 0.8557, 0.6932], ["Ga", 0.7803, 0.1069, 0.3977], ["O", 0.0755, 0.0242, 0.8656], ["O", 0.9712, 0.4899, 0.7771], ["O", 0.6553, 0.5526, 0.3595], ["O", 0.0737, 0.6723, 0.4494], ["O", 0.6642, 0.8083, 0.4835], ["N", 0.3525, 0.7158, 0.8847], ["O", 0.5457, 0.8498, 0.3597], ["Ba", 0.5375, 0.8558, 0.5488], ["O", 0.1477, 0.9853, 0.4922], ["O", 0.3366, 0.3113, 0.7614], ["Ga", 0.8024, 0.1356, 0.5613], ["O", 0.5742, 0.0947, 0.7553], ["O", 0.0453, 0.8504, 0.9793], ["O", 0.7489, 0.7504, 0.9805], ["O", 0.6512, 0.0492, 0.9798], ["Ga", 0.815, 0.3876, 0.7771], ["Ba", 0.489, 0.9415, 0.9167], ["N", 0.9155, 0.114, 0.5999], ["O", 0.8231, 0.2065, 0.7968], ["O", 0.6198, 0.8902, 0.6127], ["O", 0.3417, 0.0066, 0.4335], ["N", 0.4907, 0.0689, 0.5018], ["O", 0.6376, 0.2132, 0.3779], ["O", 0.1375, 0.2062, 0.6864], ["O", 0.174, 0.462, 0.5662], ["Ba", 0.5043, 0.7914, 0.4312], ["O", 0.8004, 0.2925, 0.7318], ["Ba", 0.5574, 0.6994, 0.6519], ["Ba", 0.9127, 0.4497, 0.5593], ["Ba", 0.5587, 0.426, 0.7226], ["N", 0.35, 0.9465, 0.975], ["O", 0.8887, 0.2609, 0.3831], ["Ga", 0.2205, 0.1443, 0.8698], ["Ba", 0.1474, 0.0389, 0.5594], ["Ba", 0.4273, 0.2879, 0.5409], ["N", 0.2482, 0.7544, 0.3632], ["O", 0.412, 0.1446, 0.3586], ["N", 0.8128, 0.0349, 0.5212]]}, "structure_after_r2scan": {"lattice_angstrom": [[8.708, 4.354, 0.0], [-4.354, 8.708, 0.0], [0.0, 0.0, 38.488]], "sites_fractional": [["Si", 0.9905, 0.9995, 0.3389], ["Si", 0.2833, 0.0956, 0.3365], ["Si", 0.2213, 0.4086, 0.3364], ["Si", 0.5083, 0.5019, 0.3379], ["Si", 0.3931, 0.7987, 0.3396], ["Si", 0.6973, 0.9007, 0.3396], ["Si", 0.5691, 0.189, 0.3405], ["Si", 0.9391, 0.3031, 0.3447], ["Si", 0.8044, 0.601, 0.3383], ["Si", 0.1076, 0.7019, 0.3395], ["C", 0.2498, 0.2513, 0.3097], ["C", 0.3459, 0.948, 0.3105], ["C", 0.4532, 0.6512, 0.3111], ["C", 0.5508, 0.3464, 0.3119], ["C", 0.6428, 0.0499, 0.3119], ["C", 0.7507, 0.7508, 0.3116], ["C", 0.857, 0.4445, 0.3142], ["C", 0.9513, 0.1547, 0.3124], ["C", 0.0462, 0.8497, 0.3116], ["C", 0.1555, 0.5539, 0.3103], ["Si", 0.0986, 0.2013, 0.2824], ["Si", 0.1969, 0.8984, 0.2828], ["Si", 0.3032, 0.6025, 0.2824], ["Si", 0.4013, 0.2996, 0.2822], ["Si", 0.4969, 0.9988, 0.2827], ["Si", 0.6011, 0.7009, 0.2829], ["Si", 0.7039, 0.3961, 0.2842], ["Si", 0.7976, 0.1031, 0.2841], ["Si", 0.8997, 0.8002, 0.2829], ["Si", 0.0031, 0.4995, 0.2834], ["C", 0.15, 0.05, 0.2545], ["C", 0.45, 0.15, 0.2545], ["C", 0.35, 0.45, 0.2545], ["C", 0.65, 0.55, 0.2545], ["C", 0.55, 0.85, 0.2545], ["C", 0.85, 0.95, 0.2545], ["C", 0.75, 0.25, 0.2545], ["C", 0.05, 0.35, 0.2545], ["C", 0.95, 0.65, 0.2545], ["C", 0.25, 0.75, 0.2545], ["Si", 0.0, 0.0, 0.2263], ["Si", 0.3, 0.1, 0.2263], ["Si", 0.2, 0.4, 0.2263], ["Si", 0.5, 0.5, 0.2263], ["Si", 0.4, 0.8, 0.2263], ["Si", 0.7, 0.9, 0.2263], ["Si", 0.6, 0.2, 0.2263], ["Si", 0.9, 0.3, 0.2263], ["Si", 0.8, 0.6, 0.2263], ["Si", 0.1, 0.7, 0.2263], ["C", 0.25, 0.25, 0.198], ["C", 0.35, 0.95, 0.198], ["C", 0.45, 0.65, 0.198], ["C", 0.55, 0.35, 0.198], ["C", 0.65, 0.05, 0.198], ["C", 0.75, 0.75, 0.198], ["C", 0.85, 0.45, 0.198], ["C", 0.95, 0.15, 0.198], ["C", 0.05, 0.85, 0.198], ["C", 0.15, 0.55, 0.198], ["Si", 0.1, 0.2, 0.1697], ["Si", 0.2, 0.9, 0.1697], ["Si", 0.3, 0.6, 0.1697], ["Si", 0.4, 0.3, 0.1697], ["Si", 0.5, 1.0, 0.1697], ["Si", 0.6, 0.7, 0.1697], ["Si", 0.7, 0.4, 0.1697], ["Si", 0.8, 0.1, 0.1697], ["Si", 0.9, 0.8, 0.1697], ["Si", 1.0, 0.5, 0.1697], ["C", 0.15, 0.05, 0.1414], ["C", 0.45, 0.15, 0.1414], ["C", 0.35, 0.45, 0.1414], ["C", 0.65, 0.55, 0.1414], ["C", 0.55, 0.85, 0.1414], ["C", 0.85, 0.95, 0.1414], ["C", 0.75, 0.25, 0.1414], ["C", 0.05, 0.35, 0.1414], ["C", 0.95, 0.65, 0.1414], ["C", 0.25, 0.75, 0.1414], ["Si", 0.0, 0.0, 0.1131], ["Si", 0.3, 0.1, 0.1131], ["Si", 0.2, 0.4, 0.1131], ["Si", 0.5, 0.5, 0.1131], ["Si", 0.4, 0.8, 0.1131], ["Si", 0.7, 0.9, 0.1131], ["Si", 0.6, 0.2, 0.1131], ["Si", 0.9, 0.3, 0.1131], ["Si", 0.8, 0.6, 0.1131], ["Si", 0.1, 0.7, 0.1131], ["C", 0.25, 0.25, 0.0848], ["C", 0.35, 0.95, 0.0848], ["C", 0.45, 0.65, 0.0848], ["C", 0.55, 0.35, 0.0848], ["C", 0.65, 0.05, 0.0848], ["C", 0.75, 0.75, 0.0848], ["C", 0.85, 0.45, 0.0848], ["C", 0.95, 0.15, 0.0848], ["C", 0.05, 0.85, 0.0848], ["C", 0.15, 0.55, 0.0848], ["Si", 0.1015, 0.1995, 0.0559], ["Si", 0.2002, 0.9004, 0.0557], ["Si", 0.2994, 0.5999, 0.0562], ["Si", 0.3987, 0.2992, 0.0559], ["Si", 0.4983, 0.001, 0.0561], ["Si", 0.5994, 0.7011, 0.0569], ["Si", 0.6999, 0.3998, 0.0572], ["Si", 0.8, 0.0995, 0.057], ["Si", 0.9011, 0.7991, 0.0566], ["Si", 0.001, 0.4994, 0.0564], ["C", 0.151, 0.0503, 0.0272], ["C", 0.4481, 0.1494, 0.0273], ["C", 0.3489, 0.4502, 0.0282], ["C", 0.6515, 0.5503, 0.0288], ["C", 0.5489, 0.8489, 0.0281], ["C", 0.8503, 0.95, 0.0283], ["C", 0.7483, 0.2494, 0.0286], ["C", 0.0506, 0.3508, 0.0281], ["C", 0.9508, 0.6498, 0.0278], ["C", 0.2491, 0.7486, 0.0277], ["Si", 0.0008, 0.0001, 0.001], ["Si", 0.2984, 0.1019, 0.9956], ["Si", 0.2005, 0.3985, 0.9975], ["Si", 0.5007, 0.5005, 0.0028], ["Si", 0.396, 0.8039, 0.9996], ["Si", 0.7, 0.8994, 0.0021], ["Si", 0.5981, 0.2002, 0.0014], ["Si", 0.8998, 0.2981, 0.0027], ["Si", 0.8001, 0.6006, 0.0015], ["Si", 0.1024, 0.693, 0.999], ["Ba", 0.7348, 0.5966, 0.8486], ["O", 0.9443, 0.1506, 0.9808], ["O", 0.0454, 0.8286, 0.6681], ["O", 0.5285, 0.2722, 0.6713], ["Ba", 0.974, 0.7723, 0.5054], ["O", 0.678, 0.8218, 0.8249], ["Ba", 0.3747, 0.4705, 0.9216], ["O", 0.2022, 0.7623, 0.5772], ["O", 0.8464, 0.4475, 0.9808], ["Ba", 0.1486, 0.2694, 0.7484], ["N", 0.9849, 0.595, 0.8776], ["Ga", 0.3493, 0.0396, 0.4818], ["O", 0.9513, 0.6483, 0.3599], ["O", 0.3004, 0.2343, 0.4829], ["N", 0.4315, 0.078, 0.8673], ["O", 0.6986, 0.4418, 0.7939], ["Ba", 0.1497, 0.884, 0.4218], ["Ba", 0.2846, 0.8314, 0.6435], ["O", 0.3646, 0.45, 0.3586], ["Ba", 0.3014, 0.3287, 0.6337], ["O", 0.7252, 0.2549, 0.5663], ["O", 0.7459, 0.6348, 0.7116], ["O", 0.2048, 0.3178, 0.8798], ["O", 0.4456, 0.5924, 0.5425], ["Ba", 0.4142, 0.8478, 0.8336], ["Ga", 0.6988, 0.9936, 0.486], ["O", 0.9391, 0.4295, 0.4914], ["O", 0.5049, 0.5089, 0.4571], ["Ba", 0.6279, 0.8009, 0.7505], ["Ba", 0.9734, 0.081, 0.6696], ["Ba", 0.4929, 0.2475, 0.4318], ["N", 0.8415, 0.9601, 0.3636], ["O", 0.1406, 0.0506, 0.3587], ["O", 0.3933, 0.1237, 0.5962], ["N", 0.759, 0.0917, 0.4446], ["O", 0.0886, 0.3703, 0.36], ["Ba", 0.0012, 0.3952, 0.9202], ["Ba", 0.4243, 0.0901, 0.7091], ["O", 0.4551, 0.6452, 0.9802], ["Ba", 0.9191, 0.8033, 0.6054], ["O", 0.832, 0.6538, 0.5555], ["Ba", 0.9945, 0.1731, 0.4782], ["Ba", 0.2757, 0.5062, 0.4901], ["O", 0.908, 0.9402, 0.7531], ["O", 0.3734, 0.5952, 0.6236], ["Ga", 0.3086, 0.5986, 0.5771], ["Ba", 0.632, 0.1219, 0.6231], ["O", 0.5538, 0.3535, 0.9806], ["Ba", 0.9809, 0.7077, 0.7226], ["Ba", 0.1611, 0.5132, 0.8361], ["N", 0.2502, 0.254, 0.9749], ["Ba", 0.9573, 0.4987, 0.4267], ["N", 0.1496, 0.5505, 0.9741], ["Ba", 0.5489, 0.215, 0.8082], ["Ba", 0.1297, 0.7986, 0.9098], ["Ba", 0.9105, 0.9509, 0.8262], ["Ga", 0.8126, 0.1022, 0.7564], ["Ba", 0.6807, 0.5313, 0.5043], ["O", 0.4635, 0.8259, 0.6968], ["Ga", 0.7876, 0.1051, 0.3981], ["O", 0.116, 0.0105, 0.8664], ["O", 0.016, 0.4709, 0.7799], ["O", 0.6552, 0.5523, 0.3592], ["O", 0.1127, 0.6594, 0.4506], ["O", 0.7121, 0.7874, 0.4807], ["N", 0.3758, 0.7027, 0.8858], ["O", 0.5478, 0.8484, 0.3596], ["Ba", 0.5873, 0.8208, 0.5522], ["O", 0.1755, 0.9655, 0.4933], ["O", 0.3925, 0.2829, 0.7609], ["Ga", 0.8477, 0.1076, 0.5615], ["O", 0.6289, 0.0702, 0.7538], ["O", 0.045, 0.8506, 0.9798], ["O", 0.7486, 0.7504, 0.9808], ["O", 0.6522, 0.0494, 0.9803], ["Ga", 0.8613, 0.3664, 0.7807], ["Ba", 0.5128, 0.9223, 0.919], ["N", 0.961, 0.0799, 0.5997], ["O", 0.8582, 0.1857, 0.8008], ["O", 0.6657, 0.8639, 0.6173], ["O", 0.3761, 0.9818, 0.4358], ["N", 0.5187, 0.0275, 0.5065], ["O", 0.6502, 0.2139, 0.3757], ["O", 0.1854, 0.1916, 0.687], ["O", 0.214, 0.435, 0.5694], ["Ba", 0.5364, 0.7679, 0.4324], ["O", 0.8564, 0.2702, 0.7351], ["Ba", 0.6015, 0.6718, 0.6547], ["Ba", 0.9535, 0.4276, 0.5597], ["Ba", 0.6138, 0.4001, 0.7238], ["N", 0.3514, 0.9454, 0.9751], ["O", 0.8988, 0.2562, 0.384], ["Ga", 0.2544, 0.137, 0.8723], ["Ba", 0.195, 0.016, 0.56], ["Ba", 0.4736, 0.259, 0.5423], ["N", 0.2498, 0.7516, 0.3625], ["O", 0.4173, 0.1441, 0.3588], ["N", 0.8476, 0.0131, 0.5204]]}, "definitions": "The barrier for holes is the channel's valence edge less the insulator's, and that for electrons is the insulator's conduction edge less the channel's. By our own rule, the glass's valence edge passes over one filled level for every 20 anions, which in oxides usually puts it 0.2 to 0.7 eV under the highest, and with nitrogen can put it further. Its conduction edge passes over up to as many empty levels that are spread over fewer than ten atoms.", "run_times": ["r²SCAN and HSE06 on the channel's crystal in our DFT code (8 atoms): 9 s on 16 vCPUs (AMD EPYC).", "melt, quench and vibrations of the glass with PET-MAD, 6 runs (100 atoms): 781 to 1,252 s each on 4 vCPUs (Intel Xeon).", "r²SCAN relaxation of the glass in our DFT code, 5 runs (100 atoms): 362 to 1,220 s each on 16 vCPUs (AMD EPYC, Intel Xeon).", "levels of the glass in our DFT code, once with HSE06 and twice with dielectric-dependent PBE0, 5 runs (100 atoms): 340 to 682 s each on 16 vCPUs (AMD EPYC, Intel Xeon).", "r²SCAN relaxation of the glass in our DFT code, with no result: 716 s on 16 vCPUs (Intel Xeon).", "melt and quench of the insulator on the channel with PET-MAD, 10 runs (228 atoms): 716 to 1,786 s each on 16 vCPUs (AMD EPYC, Intel Xeon).", "r²SCAN relaxation of the stack in our DFT code, 10 runs (228 atoms): 194 to 569 s each on 16 vCPUs (Intel Xeon)."]}